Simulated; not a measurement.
{"formula": "C16H6CuN8", "space_group": "P-1", "property": "Bader charges", "method": {"name": "r²SCAN+rVV10, with Bader's analysis of the density", "program": "our DFT code", "known_error": "In our tests on over 100 crystals, our DFT code's and VASP's mean charges of an element differed by 0.01 e in the median, and by about 0.3 e at most, in perchlorates, where our DFT code's match a calculation with all the electrons."}, "notes": ["Sites are numbered by element in the order of the structure's list, and are given only where an element's atoms differ by 0.05 e or more.", "A Bader charge is not an oxidation state: in a salt it's usually smaller, and in an alloy it also counts how the atoms share the space.", "Our own script averages the atoms' charges, and gives any maximum of the density on a bond between two like atoms of a non-metal or metalloid to those atoms.", "Electrons between the atoms, as in an electride, count as an atom's unless the density has a maximum there."], "caution": "The crystal's structure or ground state is in some doubt; see the notes after the results.", "values": {"mean_charges_e": {"Cu": 0.98, "C": 0.55, "N": -1.31, "H": 0.12}, "charges_of_unlike_sites_e": {"C1": -0.01, "C2": 0.95, "C3": 0.06, "C4": 0.0, "C5": 0.99, "C6": 0.28, "C7": -0.02, "C8": 0.34, "C9": 0.94, "C10": 0.98, "C11": 0.95, "C12": 0.31, "C13": 0.96, "C14": 0.99, "C15": 0.96, "C16": 0.07, "N1": -1.34, "N2": -1.39, "N3": -1.25, "N4": -1.26, "N5": -1.39, "N6": -1.23, "N7": -1.32, "N8": -1.26, "H1": 0.12, "H2": 0.14, "H3": 0.11, "H4": 0.09, "H5": 0.14, "H6": 0.14}, "mean_basin_volumes_Å3": {"Cu": 12.8, "C": 9.8, "N": 20.8, "H": 6.0}}, "structure": {"cell": {"a": 8.683, "b": 9.737, "c": 10.442, "alpha": 72.9, "beta": 89.74, "gamma": 64}, "sites": [["Cu", "2i", 0.2378, 0.393, 0.2396], ["C", "2i", 0.0155, 0.1968, 0.4387], ["C", "2i", 0.0595, 0.3535, 0.6716], ["C", "2i", 0.099, 0.1321, 0.0015], ["C", "2i", 0.1346, 0.1703, 0.5431], ["C", "2i", 0.1301, 0.2263, 0.0719], ["C", "2i", 0.1465, 0.7132, 0.6384], ["C", "2i", 0.1768, 0.0618, 0.4715], ["C", "2i", 0.1794, 0.2165, 0.6442], ["C", "2i", 0.1884, 0.7682, 0.7373], ["C", "2i", 0.2489, 0.8638, 0.3561], ["C", "2i", 0.268, 0.569, 0.6193], ["C", "2i", 0.2947, 0.9189, 0.4535], ["C", "2i", 0.3411, 0.12, 0.7275], ["C", "2i", 0.4176, 0.5977, 0.1058], ["C", "2i", 0.4548, 0.8296, 0.5374], ["C", "2i", 0.4899, 0.3085, 0.9333], ["N", "2i", 0.0417, 0.5343, 0.3042], ["N", "2i", 0.1583, 0.2984, 0.1303], ["N", "2i", 0.199, 0.8233, 0.2784], ["N", "2i", 0.2172, 0.8217, 0.8145], ["N", "2i", 0.3434, 0.5227, 0.1384], ["N", "2i", 0.3666, 0.4499, 0.6035], ["N", "2i", 0.4173, 0.2377, 0.3875], ["N", "2i", 0.4724, 0.0389, 0.7984], ["H", "2i", -0.0139, 0.2084, 0.9233], ["H", "2i", 0.0764, 0.039, 0.0747], ["H", "2i", 0.2134, 0.0731, 0.9564], ["H", "2i", 0.3509, 0.3888, 0.9161], ["H", "2i", 0.4703, 0.7627, 0.9595], ["H", "2i", 0.482, 0.7715, 0.1274]], "relaxed_in": "r²SCAN+rVV10", "starting_structure": "a measured one from the Crystallography Open Database"}, "ground_state": {"method": "r²SCAN+rVV10", "program": "our DFT code", "energy_above_hull_meV_per_atom": 455, "magnetic_order": "none"}, "notes_on_the_results": {"notes": ["The remaining notes are on the crystal's structure and ground state.", "Its volume ends 6% smaller than in the measured structure from which it began. The calculation leaves out thermal and zero-point expansion.", "The ground state's bands, in r²SCAN+rVV10, touch or overlap only slightly, and that functional can close a real gap."]}, "run_times": {"this_property": ["Our DFT code, r²SCAN+rVV10 single point with Bader charges (62 atoms, 120 k-points): 97 s on 16 vCPUs (AMD EPYC)."]}}